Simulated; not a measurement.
{"formula": "NbIn2", "space_group": "P4/mmm", "property": "relaxed structure and formation energy", "method": {"name": "r²SCAN", "program": "dft", "known_error": "On alloys and other crystals with few anions or none in our tests, it missed measured formation enthalpies by 0.05 eV per atom and volumes by 1.5% on average. Its competing phases and elements may have used any of our builds. Put on one zero, their energies agreed within 0.13 meV per atom in nine of ten, but about one magnetic run in fifty ended in another state."}, "notes": ["A learned potential took the relaxation's first steps, and DFT finished it. No distortion of lower symmetry was looked for, except any that an order of spins or orbitals brings, so the crystal may be unstable against one.", "The hull is built from a list of measured and predicted phases of these elements, in the same method. Most of those were relaxed by a learned potential and then loosely by DFT, which in a few left the potential's cell as it was.", "In our tests the cohesive energies of 22 transition metals missed by 0.4 eV per atom on average, and a compound carries its elements' errors in proportion.", "The states at the Fermi level are averaged over about 0.1 eV.", "The formation energy is relative to bcc Nb and tetragonal In."], "caution": "Some of these results are doubtful; see the notes after them.", "structure": {"cell": {"a": 3.001, "c": 7.2}, "sites": [["Nb", "1a", 0, 0, 0], ["In", "2h", 0.5, 0.5, 0.3024]], "relaxed_in": "r²SCAN", "before_relaxation": {"source": "a calculated one from the Alexandria database", "space_group": "Cmmm", "cell": {"a": 4.142, "b": 4.416, "c": 7.232}, "sites": [["Nb", "2a", 0, 0, 0], ["In", "4l", 0, 0.5, 0.3022]]}}, "values": {"formation_energy_eV_per_atom": -0.093, "energy_above_hull_meV_per_atom": 37, "cohesive_energy_eV_per_atom": 3.84, "band_gap_eV": 0.0, "states_at_fermi_level_per_eV_per_atom": 0.33, "unenhanced_sommerfeld_coefficient_mJ_per_K2_per_mol_of_atoms": 0.78, "density_g_per_cm3": 8.26, "volume_Å3_per_atom": 21.62, "magnetic_order": "none", "dimensions_of_bonding": 3, "is_polar": false, "nearest_neighbours_Å": {"In–In": 2.85, "Nb–Nb": 3.0}, "neighbours": {"Nb": "4 Nb at 3.00 Å and 8 In at 3.04 Å [cuboctahedron]", "In": "5 In (1 at 2.85 and 4 at 3.00 Å) and 4 Nb at 3.04 Å"}, "lowest_mixture_of_other_formulas": [{"formula": "Nb2In5", "space_group": "P4/mbm", "share_of_atoms": 0.897, "formation_energy_eV_per_atom": -0.135, "structure_is_by_analogy": true}, {"formula": "Nb3In", "space_group": "P4/mmm", "share_of_atoms": 0.103, "formation_energy_eV_per_atom": -0.085, "structure_is_from": "Alexandria"}], "energy_above_that_mixture_meV_per_atom": 37}, "notes_on_the_results": {"notes": ["The crystal's relaxation began in space group Cmmm with 3 atoms in the primitive cell, and ended within 0.03 Å of the higher symmetry of space group P4/mmm.", "Another structure of this formula, one from Alexandria in space group Cmmm, lies 1 meV per atom above the crystal, which counts as a tie, and has nearly the same volume.", "No lower state came from starting with parallel spins."]}, "run_times": {"relaxation_and_ground_state": ["The learned potential PET-MAD, first guess at the structure, which DFT may not use (3 atoms): 11 s on 4 vCPUs (AMD EPYC).", "r²SCAN single point, 4 runs (3 atoms): from 6 s (486 k-points, light settings) to 9 s (486 k-points, spin-polarised, light settings) on 4 vCPUs (AMD EPYC), summing to 31 s.", "r²SCAN relaxation, 2 runs (3 atoms, 576 k-points): 10 s (4 steps) and 16 s (8 steps) on 4 vCPUs (AMD EPYC).", "r²SCAN relaxation (3 atoms, 3,388 k-points, 7 steps): 18 s on 16 vCPUs (AMD EPYC).", "r²SCAN single point with band energies (3 atoms, 648 k-points, bands at 508 k-points): 11 s on 4 vCPUs (AMD EPYC).", "Together these used 10 vCPU-minutes."]}}